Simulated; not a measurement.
{"formula": "BeCdSi2P4", "space_group": "I-4", "property": "point defect", "of": {"defect": "Cr on Cd's site"}, "method": {"name": "HSE06 supercell at one k-point, with the atoms held where r²SCAN left them after a search in PBEsol, and corrected for its size", "program": "VASP 6.6.1, with our DFT code for the band gap and the permittivities, and pydefect 0.10.1 for the correction", "known_error": "Twelve levels of V to Ni in five semiconductors, none an oxide or halide, lay 0.2 eV too near the valence band on average and up to 0.75."}, "notes": ["Charges from +4 to −2 were calculated, in a supercell of 48 atoms whose images lie 10.0 Å apart. There, at one mean-value k-point, away from Γ, VASP relaxed 38 defect structures with PBEsol, and then, with r²SCAN, the best at each charge that the defect held. A relaxation stops, often at its first step in the second functional, once it is predicted to gain under 4 meV more in the first or 8 meV in the second, and that gain is counted. One that runs out of steps may have up to 50 meV left. The size correction (after Kumagai and Oba) uses a static permittivity of 11.1 to 11.3 by axis.", "VASP then ran HSE06 on five of the defect's structures and on the perfect cell, with the atoms held. Those are the states that were stable in r²SCAN or might become so, with any other spin that lay lowest in PBEsol but that neither of the two could hold, and the hybrid hasn't tested any other charge. The valence-band top is the perfect cell's highest level, moved by r²SCAN's step from its k-point to the true top, and the gap of 2.1 eV is HSE06's by our DFT code.", "Where Cr has a partly filled d or f shell, its levels are less sure, since its structures and spins come from semilocal functionals, and a hybrid too can misplace such a shell.", "Only the nearest neighbours are listed, so longer bonds may be left out.", "The remaining notes are on the crystal's structure and ground state.", "The gap in r²SCAN is typically 20 to 30% too narrow, by our tests."], "values": {"host_band_gap_eV": 2.06, "stable_charges": [1, 0, -1], "transition_levels": [{"charges": "+1/0", "above_valence_band_eV": 0.46, "below_conduction_band_eV": 1.6}, {"charges": "0/-1", "above_valence_band_eV": 1.41, "below_conduction_band_eV": 0.65}]}, "structure": {"cell": {"a": 5.376, "c": 10.466}, "sites": [["Be", "2a", 0, 0, 0], ["Cd", "2c", 0, 0.5, 0.25], ["Si", "2b", 0, 0, 0.5], ["Si", "2d", 0, 0.5, 0.75], ["P", "8g", 0.2257, 0.2668, 0.8856]], "relaxed_in": "r²SCAN", "starting_structure": "a calculated one from the Open Quantum Materials Database"}, "ground_state": {"method": "r²SCAN", "program": "our DFT code", "energy_above_hull_meV_per_atom": 48, "magnetic_order": "none"}, "notes_on_the_results": {"notes": ["As the Fermi level rises through the gap, the defect's charge goes from +1 to 0, then −1. (+1/0) lies 0.46 eV above the valence-band top and 1.60 eV below the conduction-band bottom. (0/−1) lies 1.41 eV above the valence-band top and 0.65 eV below the conduction-band bottom.", "Counting from the valence-band top, the study from r²SCAN's energies, in the same gap, has (+2/+1) at 0.11 eV; (+1/0) at 0.72 eV; (0/−1) at 1.39 eV.", "At a charge of +1, with three unpaired electrons and 86% of the atoms' spin on one Cr, it has 4 P at 2.37 to 2.40 Å, where Cd had 4 P at 2.50 Å. At a charge of 0, with four unpaired electrons and 91% of the atoms' spin on one Cr, it has 4 P at 2.40 Å, where Cd had 4 P at 2.50 Å. At a charge of −1, with five unpaired electrons and 90% of the atoms' spin on one Cr, it has 4 P at 2.39 Å, where Cd had 4 P at 2.50 Å.", "In HSE06 some of the charge is in a band at a charge of +4, so that state is left out."]}, "run_times": {"this_property": ["Our DFT code, r²SCAN single point (8 atoms, 75 k-points): 6 s on 4 vCPUs (Intel Xeon Platinum 8488C).", "Our DFT code, HSE06 single point with band energies (8 atoms, 75 k-points, bands at 3 k-points): 46 s on 16 vCPUs (AMD EPYC).", "Our DFT code, r²SCAN single point with band energies (8 atoms, 128 k-points, bands at 4 k-points): 6 s on 4 vCPUs (AMD EPYC).", "Our DFT code, r²SCAN DFPT Γ-point phonons, permittivity and Born charges with their ground state (8 atoms, 5×5×5 k-mesh, further k-points of its own for the field's response): 25 s on 16 vCPUs (AMD EPYC).", "pydefect, finite-size charge corrections, 41 runs: 2 to 3 s each on 4 vCPUs (AMD EPYC), summing to 91 s.", "Its runs, timed or not, include those on the perfect crystal, and the semilocal search for the defect's structures."]}}